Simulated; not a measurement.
{"layers_of": "N", "formula": "N", "series": "Only the coverage changes.", "face": "β-Mo₂N(001)", "about": "Part of a network of reactions for the thermal atomic layer deposition of Mo2N on itself. The slab was cut from the crystal at rev-vdW-DF2's lattice (a = 4.244, c = 7.987 Å), and is 10.3 Å thick, with its lowest 67% of atoms held and Mo and N outermost. In rev-vdW-DF2 it had the lowest surface energy of 12 endings with the film's own formula, of 8 low-index faces that aren't polar, each in its smallest cell. In rev-vdW-DF2's tests of this slab with Cl, CO and an adatom, a finer k-mesh than the energies' moved an energy of adsorption by up to 0.03 eV (1.3%), a wider cell (where the site was the same) by 0.01 eV (0.4%), and more held layers by 0.01 eV (0.6%), where the percentages are of those energies' mean size. In rev-vdW-DF2 3.5% of the bulk crystal's phonon modes are imaginary, down to 125i cm⁻¹, so it may distort, though this slab didn't. By that functional's static energies this ending would take up more N wherever the film is stable, so a lone fragment here binds to a face that would probably be partly covered. Vibrations are taken on a rigid slab, so by the reduced mass the stretch of a bond to one of its N, other than H's, can be a quarter or more too low. The film is taken to be this form of the crystal, though it may grow in another, or be amorphous.", "method": "Plane-wave PAW DFT in our DFT code. rev-vdW-DF2 made the structures and vibrations, from starts that learned potentials proposed, and r²SCAN+rVV10, optB88-vdW and RPBE are single points on those structures. optB88-vdW is close kin to rev-vdW-DF2, so their agreement shows little. RPBE has no dispersion, so it binds large fragments too weakly, to the slab and to each other. A star marks what is adsorbed. Energies are electronic, with no zero-point energy unless they say so. PET-MAD ran with D3 dispersion. The slab is Mo72N36, with its lowest 72 atoms held, in a cell of 1.08 nm² by 25 Å, with a dipole correction. Its k-mesh is 2×2 shifted for structures and 3×3 shifted for energies, which are extrapolated from a Gaussian smearing of 0.2 eV. Each energy had a search for lower electronic states. rev-vdW-DF2's also tested for a magnet, and the other methods have spin only where it found one. Each layer is the lowest that was found with every copy whole and touching the slab, and with no atom of the slab over about 1.8 Å from its site. It has to repeat with the cell, so an order that doesn't fit is missed. Copies may not come within bonding distance, of about 1.25 single bonds, except by metal, Si or B atoms, or as bare P. Nothing here tests a layer against breaking up, or against a compound of the film.", "known_errors": ["Against 9 binding energies of H, O and small molecules on Ru, Rh and Ir, derived from measurements, the mean absolute error was 0.33 eV (29% of the mean size) in rev-vdW-DF2, 0.49 (43%) in r²SCAN+rVV10, 0.33 (29%) in optB88-vdW and 0.29 (25%) in RPBE. In rev-vdW-DF2, all of them were too strong. RPBE's error is mostly that of NH₃ and two alkanes, which it binds too weakly or not at all. In rev-vdW-DF2, 7 differences between them of over 0.2 eV (0.61 on average) were 25% off, and 100% had the right sign. So rev-vdW-DF2 missed our pass mark (0.2 eV and 25%, with differences under 50% off and 85% right in sign). Trends between faces are barely tested. No measured case had a halogen, a precursor or a large ligand, or was on Mo or a compound.", "Against the 7 densest layers seen in vacuum on Ru and Rh, the mean absolute error was 0.10 of a layer (17% of the mean size) in rev-vdW-DF2, 0.14 (23%) in r²SCAN+rVV10, 0.10 (17%) in optB88-vdW and 0.08 (14%) in RPBE. Ours end where one more molecule binds by under 30 kT, partly at assumed temperatures, and Cl's and Br's were 56% and 31% too dense in rev-vdW-DF2, though slow sticking may limit the measured ones. Against 2 measured falls of binding with coverage on Ru, the mean absolute error was 0.18 eV (41% of the mean size) in rev-vdW-DF2, 0.15 (34%) in r²SCAN+rVV10, 0.18 (40%) in optB88-vdW and 0.07 (16%) in RPBE. So rev-vdW-DF2 met our pass mark (20% in the layers, and 0.2 eV and 50% in the falls). No measured case was of a large ligand, or on Mo or a compound.", "For 42 random fragments and faces, a search twice as long from another seed differed by 0.010 eV a copy on average over 216 counts (4% of their mean change with coverage), and 0.24 at worst, where no atom of the slab had moved by over 0.8 Å. Where one had, it was 0.037 eV a copy on average over 69 counts (11% of their mean change with coverage), and 0.23 at worst.", "In 54 random cases with no spin in the narrower cells, VASP's r²SCAN+rVV10 gave the changes in a copy's mean energy with coverage within 0.011 eV of this program's on average (2.4% of their mean size), and 0.05 eV at worst."], "search": "At each count the learned potential PET-MAD began 64 to 80 relaxations, of ordered and random arrangements and of changes to the lowest. Another learned potential also ranked the lowest, with short anneals. DFT relaxed up to 4 of each count, and a lower one may exist.", "reaction": "½ N2(g) → N*", "how_to_read": "A further copy's energy is the mean for those added since the row before. Structures have z from the clean slab's highest atom. Only the last listed copy vibrates, with everything else still, and it needn't be a typical one.", "clean_face_in_rev-vdW-DF2": {"sides_Å": [[12.0, 0.0], [-3.0, 9.0]], "repeats_of_its_smallest_cell": 6, "work_function_eV": 4.15, "highest_atoms_Å": "Mo 4.51 4.50 -2.17; Mo 7.51 1.50 -2.17; Mo -1.49 4.50 -2.17; Mo 1.51 1.50 -2.17; Mo 1.51 7.50 -2.16; Mo 7.51 7.50 -2.17; N 6.01 6.00 -2.27; N 9.01 3.00 -2.27; N 0.01 6.00 -2.27; N 3.01 3.00 -2.27; N 6.01 0.00 -2.26; N 0.01 0.00 -2.27; Mo 7.51 4.50 -2.06; Mo 10.51 1.50 -2.06; Mo 1.51 4.50 -2.06; Mo 4.51 1.50 -2.06; Mo 4.51 7.50 -2.06; Mo -1.49 7.50 -2.06; Mo 6.01 3.00 -0.35; Mo 9.01 0.00 -0.34; Mo 0.01 3.00 -0.35; Mo 3.01 0.00 -0.35; Mo 3.01 6.00 -0.34; Mo 9.01 6.00 -0.34; N 4.51 4.50 0.00; N 7.51 1.50 0.00; N -1.49 4.50 0.00; N 1.51 1.50 0.00; N 1.51 7.50 0.00; N 7.51 7.50 0.00; Mo 6.01 6.00 -0.27; Mo 9.01 3.00 -0.27; Mo 0.01 6.00 -0.27; Mo 3.01 3.00 -0.27; Mo 6.01 0.00 -0.27; Mo 0.01 0.00 -0.27"}, "layers": [{"copies": 1, "per_nm²": 0.9, "each_further_copy_eV": {"rev-vdW-DF2": -1.3, "r²SCAN+rVV10": -1.31, "optB88-vdW": -1.27, "RPBE": -0.8, "range": "0.51 eV, 44% of their mean size (0.04 eV without RPBE)", "signs": "agree"}, "in_rev-vdW-DF2": {"copies_by_their_bonds": {"N to 4 Mo": 1}, "bonds_to_the_slab_Å": {"N–Mo": "2.12 to 2.15"}, "mean_bader_charge_e": -1.25, "work_function_eV": 4.22, "largest_move_of_a_slab_atom_Å": 0.18, "the_last_copy's_wavenumbers_cm-1": "280 382 423", "structure_Å": "N 4.51 7.50 0.61"}}, {"copies": 4, "per_nm²": 3.7, "each_further_copy_eV": {"rev-vdW-DF2": -1.17, "r²SCAN+rVV10": -1.21, "optB88-vdW": -1.15, "RPBE": -0.55, "range": "0.66 eV, 65% of their mean size (0.06 eV without RPBE)", "signs": "agree"}, "mean_of_all_copies_eV": {"rev-vdW-DF2": -1.21, "r²SCAN+rVV10": -1.24, "optB88-vdW": -1.18, "RPBE": -0.61}, "in_rev-vdW-DF2": {"copies_by_their_bonds": {"N to 5 Mo": 3, "N to 4 Mo": 1}, "bonds_to_the_slab_Å": {"N–Mo": "2.02 to 2.30"}, "to_the_nearest_other_copy_Å": "4.01 to 4.22", "mean_bader_charge_e": -1.36, "work_function_eV": 4.19, "largest_move_of_a_slab_atom_Å": 0.29, "the_last_copy_is_bonded": "N to 5 Mo", "the_last_copy's_wavenumbers_cm-1": "346 415 499", "structure_Å": "N 10.51 1.46 0.64; N 4.35 1.58 0.11; N 1.47 4.38 0.18; N 4.41 7.67 0.05"}}, {"copies": 6, "per_nm²": 5.6, "each_further_copy_eV": {"rev-vdW-DF2": -1.87, "r²SCAN+rVV10": -2.08, "optB88-vdW": -1.84, "RPBE": -1.1, "range": "0.98 eV, 57% of their mean size (0.24 eV without RPBE)", "signs": "agree"}, "mean_of_all_copies_eV": {"rev-vdW-DF2": -1.43, "r²SCAN+rVV10": -1.52, "optB88-vdW": -1.4, "RPBE": -0.78}, "in_rev-vdW-DF2": {"copies_by_their_bonds": {"N to 5 Mo": 6}, "bonds_to_the_slab_Å": {"N–Mo": "2.07 to 2.22"}, "to_the_nearest_other_copy_Å": "4.24", "mean_bader_charge_e": -1.42, "work_function_eV": 4.07, "largest_move_of_a_slab_atom_Å": 0.3, "the_last_copy's_wavenumbers_cm-1": "363 476 589", "structure_Å": "N 10.38 1.61 0.02; N 4.38 1.61 0.02; N 7.38 4.61 0.02; N 1.38 4.61 0.02; N -1.62 7.61 0.02; N 4.38 7.61 0.02"}}, {"copies": 10, "per_nm²": 9.3, "mean_of_all_copies_eV": {"rev-vdW-DF2": -0.98, "r²SCAN+rVV10": -1.09, "optB88-vdW": -1.03, "RPBE": -0.55}, "in_rev-vdW-DF2": {"copies_by_their_bonds": {"N to 5 Mo": 6, "N to 1 Mo": 4}, "bonds_to_the_slab_Å": {"N–Mo": "1.64 to 2.35"}, "to_the_nearest_other_copy_Å": "3.05 to 4.22", "mean_bader_charge_e": -1.14, "work_function_eV": 6.08, "largest_move_of_a_slab_atom_Å": 0.86, "the_last_copy_is_bonded": "N to 1 Mo", "the_last_copy's_wavenumbers_cm-1": "201 203 1016", "structure_Å": "N 1.64 10.39 0.05; N 4.64 7.37 -0.03; N 7.54 4.45 -0.11; N -1.49 7.48 -0.07; N 1.50 4.46 -0.10; N 6.04 5.85 2.21; N 8.98 2.94 2.18; N 8.96 8.90 2.22; N 10.53 1.48 -0.09; N -0.06 5.88 2.23"}}, {"copies": 12, "per_nm²": 11.1, "mean_of_all_copies_eV": {"rev-vdW-DF2": -0.87, "r²SCAN+rVV10": -0.99, "optB88-vdW": -0.95, "RPBE": -0.49}, "in_rev-vdW-DF2": {"copies_by_their_bonds": {"N to 1 Mo": 6, "N to 5 Mo": 6}, "bonds_to_the_slab_Å": {"N–Mo": "1.64 to 2.22"}, "to_the_nearest_other_copy_Å": "3.11", "mean_bader_charge_e": -1.06, "work_function_eV": 6.86, "largest_move_of_a_slab_atom_Å": 0.8, "the_last_copy_is_bonded": "N to 5 Mo", "the_last_copy's_wavenumbers_cm-1": "479 490 495", "structure_Å": "N 3.00 3.00 2.18; N 3.00 9.00 2.17; N 4.51 7.50 -0.10; N 7.51 4.50 -0.10; N -1.49 7.50 -0.10; N 1.51 4.50 -0.10; N 6.00 6.00 2.18; N 9.00 3.00 2.18; N 9.01 9.00 2.18; N 10.51 1.50 -0.10; N 0.00 6.00 2.17; N 1.51 10.51 -0.10"}}, {"copies": 13, "per_nm²": 12.0, "each_further_copy_eV": {"rev-vdW-DF2": 0.67, "r²SCAN+rVV10": 0.46, "optB88-vdW": 0.61, "RPBE": 1.0, "range": "0.54 eV, 79% of their mean size (0.21 eV without RPBE)", "signs": "agree"}, "mean_of_all_copies_eV": {"rev-vdW-DF2": -0.75, "r²SCAN+rVV10": -0.87, "optB88-vdW": -0.83, "RPBE": -0.38}, "in_rev-vdW-DF2": {"copies_by_their_bonds": {"N to 1 Mo": 7, "N to 5 Mo": 6}, "bonds_to_the_slab_Å": {"N–Mo": "1.64 to 2.24"}, "to_the_nearest_other_copy_Å": "2.98 to 3.11", "mean_bader_charge_e": -1.01, "work_function_eV": 7.05, "largest_move_of_a_slab_atom_Å": 0.8, "the_last_copy_is_bonded": "N to 1 Mo", "the_last_copy's_wavenumbers_cm-1": "233 248 973", "structure_Å": "N 3.15 3.02 2.15; N 3.01 8.99 2.17; N 4.51 7.50 -0.10; N 7.51 4.51 -0.11; N -1.49 7.50 -0.11; N 1.52 4.51 -0.11; N 6.02 6.01 2.17; N 8.88 2.98 2.15; N 8.99 8.86 2.15; N 10.51 1.49 -0.10; N 0.04 6.13 2.15; N 4.52 1.49 -0.11; N 0.02 3.00 1.98"}}, {"copies": 14, "per_nm²": 13.0, "each_further_copy_eV": {"rev-vdW-DF2": 0.78, "r²SCAN+rVV10": 0.58, "optB88-vdW": 0.72, "RPBE": 1.14, "range": "0.56 eV, 70% of their mean size (0.20 eV without RPBE)", "signs": "agree"}, "mean_of_all_copies_eV": {"rev-vdW-DF2": -0.64, "r²SCAN+rVV10": -0.77, "optB88-vdW": -0.72, "RPBE": -0.27}, "in_rev-vdW-DF2": {"copies_by_their_bonds": {"N to 1 Mo": 8, "N to 5 Mo": 6}, "bonds_to_the_slab_Å": {"N–Mo": "1.64 to 2.23"}, "to_the_nearest_other_copy_Å": "2.98 to 3.10", "mean_bader_charge_e": -0.97, "work_function_eV": 7.21, "largest_move_of_a_slab_atom_Å": 0.79, "the_last_copy_is_bonded": "N to 5 Mo", "the_last_copy's_wavenumbers_cm-1": "454 478 541", "structure_Å": "N 0.03 8.96 1.97; N 2.99 6.05 1.97; N 9.01 3.00 2.16; N 3.01 3.00 2.12; N 8.90 8.98 2.14; N 6.15 0.16 2.11; N 7.51 4.50 -0.11; N 10.51 1.50 -0.11; N 4.52 7.52 -0.11; N 6.13 6.02 2.14; N 4.51 1.51 -0.12; N -0.12 5.85 2.11; N 1.51 4.50 -0.12; N -1.50 7.49 -0.11"}}, {"copies": 16, "per_nm²": 14.8, "each_further_copy_eV": {"rev-vdW-DF2": 0.86, "r²SCAN+rVV10": 0.74, "optB88-vdW": 0.79, "RPBE": 1.21, "range": "0.47 eV, 52% of their mean size (0.12 eV without RPBE)", "signs": "agree"}, "mean_of_all_copies_eV": {"rev-vdW-DF2": -0.46, "r²SCAN+rVV10": -0.58, "optB88-vdW": -0.53, "RPBE": -0.08}, "in_rev-vdW-DF2": {"copies_by_their_bonds": {"N to 1 Mo": 10, "N to 5 Mo": 6}, "bonds_to_the_slab_Å": {"N–Mo": "1.64 to 2.22"}, "to_the_nearest_other_copy_Å": "2.98 to 3.07", "mean_bader_charge_e": -0.91, "work_function_eV": 7.55, "largest_move_of_a_slab_atom_Å": 0.74, "the_last_copy_is_bonded": "N to 1 Mo", "the_last_copy's_wavenumbers_cm-1": "237 247 976", "structure_Å": "N 1.51 4.50 -0.14; N 7.51 4.51 -0.13; N -1.49 7.50 -0.13; N 8.89 8.85 2.10; N 3.01 3.00 2.09; N 6.00 3.04 1.98; N 6.13 6.16 2.10; N 3.01 6.00 1.98; N 3.01 0.00 1.98; N 6.13 0.01 2.09; N 4.52 1.50 -0.14; N 4.51 7.50 -0.13; N 9.01 3.00 2.10; N 10.52 1.49 -0.13; N -0.11 5.99 2.09; N 0.02 2.96 1.98"}}, {"copies": 18, "per_nm²": 16.7, "each_further_copy_eV": {"rev-vdW-DF2": 1.17, "r²SCAN+rVV10": 1.15, "optB88-vdW": 1.09, "RPBE": 1.52, "range": "0.43 eV, 35% of their mean size (0.08 eV without RPBE)", "signs": "agree"}, "mean_of_all_copies_eV": {"rev-vdW-DF2": -0.28, "r²SCAN+rVV10": -0.39, "optB88-vdW": -0.35, "RPBE": 0.1}, "in_rev-vdW-DF2": {"copies_by_their_bonds": {"N to 1 Mo": 12, "N to 5 Mo": 6}, "bonds_to_the_slab_Å": {"N–Mo": "1.64 to 2.21"}, "to_the_nearest_other_copy_Å": "3.00", "mean_bader_charge_e": -0.85, "work_function_eV": 7.92, "largest_move_of_a_slab_atom_Å": 0.73, "the_last_copy_is_bonded": "N to 1 Mo", "the_last_copy's_wavenumbers_cm-1": "238 245 973", "structure_Å": "N 6.01 0.00 2.10; N 7.51 4.50 -0.14; N -1.49 7.50 -0.14; N 4.51 7.50 -0.14; N 1.51 4.50 -0.14; N 0.01 3.00 1.98; N 3.01 6.00 1.98; N 9.01 0.00 1.98; N 0.01 6.00 2.10; N 12.01 0.00 2.10; N 9.01 3.00 2.10; N 10.51 1.50 -0.14; N 6.01 6.00 2.10; N 9.01 6.00 1.98; N 3.01 3.00 2.10; N 6.01 3.00 1.98; N 4.51 1.50 -0.14; N 0.01 9.00 1.98"}}, {"copies": 19, "per_nm²": 17.6, "mean_of_all_copies_eV": {"rev-vdW-DF2": -0.14, "r²SCAN+rVV10": -0.24, "optB88-vdW": -0.2, "RPBE": 0.25}, "in_rev-vdW-DF2": {"copies_by_their_bonds": {"N to 1 Mo": 12, "N to 5 Mo": 6, "N to 3 Mo and 1 N": 1}, "bonds_to_the_slab_Å": {"N–Mo": "1.64 to 2.29", "N–N": "1.31"}, "to_the_nearest_other_copy_Å": "2.46 to 3.00", "mean_bader_charge_e": -0.85, "work_function_eV": 7.99, "largest_move_of_a_slab_atom_Å": 0.87, "the_last_copy_is_bonded": "N to 3 Mo and 1 N", "the_last_copy's_wavenumbers_cm-1": "453 601 979", "structure_Å": "N 5.99 0.04 2.20; N 7.52 4.42 -0.12; N -1.49 7.48 -0.16; N 4.50 7.59 -0.12; N 1.51 4.53 -0.16; N 0.02 3.01 1.98; N 3.01 6.03 1.97; N 9.07 -0.04 2.09; N 0.01 6.00 2.11; N 12.08 -0.01 2.12; N 9.03 2.96 2.20; N 10.63 1.46 -0.11; N 6.01 6.00 2.06; N 9.02 5.98 1.97; N 2.95 3.01 2.12; N 5.95 3.04 2.09; N 4.40 1.54 -0.11; N 3.00 -0.01 1.98; N 6.85 1.50 -0.23"}}], "denser_layers": "The search stopped once further copies bound over 3.5 eV more weakly than a lone one on PET-MAD. Beyond 18 in the cell further copies bind over 3.5 eV more weakly than a lone one in rev-vdW-DF2, so those rows are forced packings. A real layer may saturate well before that, or take up more by rebuilding the face further.", "unevenness": "In rev-vdW-DF2 these counts lie above patches of a thinner and a denser layer: 4 (0.88 eV a cell). Either the copies gather into islands, or the denser layer rebuilds the face, or the cell or the search missed a lower arrangement.", "whether_the_methods_agree_on_further_copies": {"margin_eV": 0.05, "on_each_member's_sign": {"agree": 7, "disagree": 0}, "on_each_pair's_order": {"agree": 21, "disagree": 0}}, "doubts": ["Some of these results are doubtful; see the notes after them."], "notes_on_the_results": {"doubts": ["With 19 in the cell, the vibrating copy is bonded to a light atom of the slab, which is held still. By the reduced mass that can put the bond's stretch a quarter or more too low.", "With 10, 19 in the cell, atoms of the slab move by up to 0.9 Å, which the listed structures don't show. So those energies include a lifting of atoms or a rebuilding of the face, which wasn't searched for itself. They can lie several eV a cell above the lowest, so no further copy's energy is listed between such a row and the next."]}, "run_times": ["a search for a fragment's layers with the learned potential PET-MAD (130 atoms): 6,465 s on 16 vCPUs (Intel Xeon).", "anneals by molecular dynamics, and relaxations with a learned potential, and not DFT, 10 runs (109 to 127 atoms): 82 to 165 s each on one shared H100.", "relaxations with a learned potential, and not DFT, 10 runs (109 to 127 atoms): 1 to 3 s each on one shared H100.", "rev-vdW-DF2 relaxation of a slab in our DFT code, 36 runs (108 to 127 atoms): 56 to 489 s each on 16 vCPUs (AMD EPYC, Intel Xeon).", "rev-vdW-DF2 single point on a slab in our DFT code, with a search for lower electronic states, 12 runs (108 to 127 atoms): 35 to 1,868 s each on 16 vCPUs (AMD EPYC, Intel Xeon).", "r²SCAN+rVV10 single point on a slab in our DFT code, with a search for lower electronic states, 11 runs (108 to 127 atoms): 207 to 703 s each on 16 vCPUs (AMD EPYC, Intel Xeon).", "optB88-vdW single point on a slab in our DFT code, with a search for lower electronic states, 11 runs (108 to 127 atoms): 57 to 247 s each on 16 vCPUs (AMD EPYC, Intel Xeon).", "RPBE single point on a slab in our DFT code, with a search for lower electronic states, 11 runs (108 to 127 atoms): 55 to 205 s each on 16 vCPUs (AMD EPYC, Intel Xeon).", "rev-vdW-DF2 force constants of an adsorbate by finite differences in our DFT code, 10 runs (109 to 127 atoms): 126 to 414 s each on 16 vCPUs (AMD EPYC, Intel Xeon)."]}